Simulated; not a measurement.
{"series": "Guests put into the same voids of amorphous Ta₃₆Si₁₄N₅₀, in which only the guest changes", "guest": "Mo", "host": "amorphous Ta₃₆Si₁₄N₅₀", "what": "One extra Mo atom, put in turn into each cell's roomiest void and the roomiest that lies 4.5 Å or more from that, and the lowest way that was found out of the place in which it comes to rest. That can be the site of a host atom, which it has pushed away. These are single hops, often uphill or with neighbours moving too, and not a path across the film.", "method": "Plane-wave PAW DFT in our DFT code, in neutral cells at the host's own lattice, with a Gaussian smearing of 0.1 eV and no vibrational terms. r²SCAN relaxed the atoms to about 0.025 eV/Å, and ran climbing-image elastic bands to 0.06, at the one k-point (¼, ¼, ¼) and without the program's default test that a top has only one unstable direction. Its energies are single points with a search for lower electronic states, on a shifted 2×2×2 mesh, with a smooth cutoff centred on 510 eV, and are extrapolated to no smearing. PBEsol and RPBE have the same structures, scaled to the host's volume in that functional, with no relaxation or search of their own, so a very low barrier can come out negative. They start from r²SCAN's state, or for a foreign guest from V to Ni afresh, with a moment on it.", "search": "The learned potential PET-MAD-S 1.6 let the guest fall, up to six times, to any lower state that it found within 2 Å or behind a barrier under 0.3 eV. It then pulled it in up to 16 directions until it rested in a well 2 Å or more away, and relaxed up to six of those paths. r²SCAN ran up to four of the lowest. From r²SCAN's start, the learned potential PET-MAD then made bands to up to 32 points around the guest, and r²SCAN ran up to three of the lowest. Where r²SCAN met a lower start, both searches proposed again from there, for up to six rounds in all. r²SCAN's lowest band from the last start that moves the guest 1.8 Å or more is given, with any that ends in a well preferred.", "definitions": "The solution energy is the cell's with the guest, less the host's and that of an atom of the guest's element. Where the host relaxed to a lower state once the guest was taken out, that state is the reference (host_settled_by_eV). The barrier is the path's top over its start, and the top over the element is the sum of those two. Any settling of the glass along the path counts in its top and end. An element's reference is its crystal, relaxed in each functional: body-centred cubic Mo. A rate is (kT/h) exp(−barrier/kT), with that prefactor assumed, for a guest that is already at the start. It ignores the hop back, and so is no rate of diffusion. Neighbours lie within 0.45 Å of the sum of the two covalent radii. Charges and volumes are Bader's, and are null where the program warned of unstable basins at or beside the guest, and for Be, whose charges proved erratic. Moments are Hirshfeld's, and in a host that is otherwise no magnet a small one on the cell alone may be an artefact. atoms_near lists those within 3.6 Å of the guest, by their x, y and z from it in Å. band is at the one k-point, and gives each image's distance of the guest from its start in Å, and its energy in eV. Of the other bands, an unfinished one was usually stopped as too high, so its top is no saddle, and one to no well ends under 0.05 eV below its top. band's_warnings are the program's own codes. estimated_change_at_a_relaxed_volume_eV comes from the pressures and the bulk modulus, and isn't included in any value.", "lab_check": "This missed its check. It rests on three loose measurements of Cu's activation energy, with a mark of 25% on average. The last probably includes the energy of solution, and our mean top over the element is 58% under it. We found no value that we could use for amorphous Ta–N, Ta–Si–N, Ti–Si–N, W–N or a carbide. In 32 scored cases in metallic glasses the same barrier was on average 53% off, and too low in all. So these single hops' barriers and rates shouldn't be taken for those of long-range diffusion. No solution energy was checked.", "known_errors": "Sites differ, so in nitrides and carbides a case's mean solution energy has a standard error of about 0.24 eV (34% of its typical size), and its mean barrier one of 0.23 eV (18%). In other hosts those are 0.16 eV (26%) and 0.18 eV (16%). A missed path leaves a barrier too high, and a missed site leaves a solution energy too high and usually its barrier too low. A settling of the glass that no run exposed counts as binding, and leaves a solution energy too low. The later rounds of the search lowered the first round's top by over 0.1 eV in 161 of 791 voids. In 5% of hops the motion across the top is chiefly the host's, so the barrier of the guest's own step may differ. In 15 cases, a search twice as hard from another seed moved 90 solution energies by a mean of 0.24 eV (31% of their mean size): 22 down and 14 up by over 0.1 eV, and at worst by 2.0. It moved 88 barriers by a mean of 0.29 eV (22% of their mean size): 22 down and 24 up by over 0.1 eV, and at worst by 2.5. It moved those 15 cases' mean barriers by a mean of 0.16 eV (12% of their mean size). Going from the one k-point to the mesh moved 1309 barriers of voids and vacancies by a mean of 0.05 eV (5% of their mean size), and a 3×3×3 mesh then moved 16 voids' barriers by a mean of 0.02 eV (1% of their mean size). VASP's r²SCAN, on the same structures, differed from 23 barriers by a mean of 0.005 eV (0.5% of their mean size). The test of a top's order left 13 voids' barriers unchanged, 12 of them in metallic glasses. Three more, in trial cells of nitrides, gave no comparison, as the repeat found a lower start. No larger cell was tried.", "the_host": {"cells": "3 periodic cells with no surface, chosen from four or five for a low energy and no strong Bragg peak, though so small a cell can be partly ordered or demixed. Learned potentials quenched them from the melt (NEP89, under 1 GPa, at about 500 K/ps; PET-MAD-S 1.6 at about 200 K/ps), with springs to keep hot anions from pairing. The learned PET-MAD-S 1.6 annealed each briefly and kept whichever of 320 or more local disturbances, swaps of unlike atoms among them, lowered it, and r²SCAN relaxed it to about zero stress. Such a glass can still settle further, and a deposited film can be more porous, less pure or crystalline.", "atoms_in_a_cell": {"N": 56, "Si": 16, "Ta": 40}, "in_r²SCAN_without_spin": {"density_g_cm3": 10.23, "one_cell's_rough_bulk_modulus_GPa": 190, "states_at_the_Fermi_level_per_eV_and_atom": 0.2}}, "over_the_voids": {"solution_energy_eV": {"count": 6, "mean": {"r²SCAN": 0.71, "PBEsol": 0.27, "RPBE": 0.77}, "r²SCAN's_range": [1.4], "r²SCAN's_standard_error": 0.31, "methods'_agreement_beyond_0.05_eV": {"on_each_member's_sign": {"agree": 6, "disagree": 0}, "on_each_pair's_order": {"agree": 13, "disagree": 0, "too_close_to_tell": 2}}}, "barrier_eV": {"count": 6, "mean": {"r²SCAN": 1.54, "PBEsol": 1.47, "RPBE": 1.42}, "r²SCAN's_range": [2.07], "r²SCAN's_standard_error": 0.22, "methods'_agreement_beyond_0.05_eV": {"on_each_member's_sign": {"agree": 6, "disagree": 0}, "on_each_pair's_order": {"agree": 13, "disagree": 1, "too_close_to_tell": 1}}}, "top_over_the_element_eV": {"count": 6, "mean": {"r²SCAN": 2.25, "PBEsol": 1.74, "RPBE": 2.19}, "r²SCAN's_range": [3.1], "r²SCAN's_standard_error": 0.27, "methods'_agreement_beyond_0.05_eV": {"on_each_member's_sign": {"agree": 6, "disagree": 0}, "on_each_pair's_order": {"agree": 14, "disagree": 1}}}}, "voids": [{"cell": 1, "doubts": ["Some of these results are doubtful; see the notes after them."], "solution_energy_eV": {"r²SCAN": 1.4, "PBEsol": 1.02, "RPBE": 1.63}, "barrier_eV": {"r²SCAN": 1.12, "PBEsol": 1.15, "RPBE": 1.01}, "top_over_the_element_eV": {"r²SCAN": 2.52, "PBEsol": 2.17, "RPBE": 2.63}, "end_over_start_eV": {"r²SCAN": 0.97, "PBEsol": 0.97, "RPBE": 0.86}, "log10_of_the_hop's_rate_per_s": {"100 °C": {"r²SCAN": -2.2, "PBEsol": -2.7, "RPBE": -0.7, "spread": 2.0}, "400 °C": {"r²SCAN": 4.8, "PBEsol": 4.5, "RPBE": 5.6, "spread": 1.1}}, "host_settled_by_eV": {"r²SCAN": 0.18}, "in_r²SCAN": {"start's_distance_from_the_void_Å": 0.0, "at_the_start": {"neighbours": {"N": {"count": 4, "shortest_Å": 2.09, "mean_Å": 2.24}, "Si": {"count": 1, "shortest_Å": 2.69, "mean_Å": 2.69}, "Ta": {"count": 7, "shortest_Å": 2.75, "mean_Å": 3.11}}, "charge_e": 0.77, "volume_Å³": 16.1, "moment_μB": 0.0, "atoms_near": "N -0.11 1.03 1.82; N 0.83 0.28 -2.02; N 0.73 -2.15 -0.53; N -1.71 -0.64 -1.45; Si 1.79 -1.19 -1.62; Ta -2.55 0.94 -0.41; Ta 1.25 2.38 1.18; Ta 1.11 -0.36 2.71; Ta -0.28 2.28 -2.05; N -2.52 0.00 1.83; Si -1.70 1.47 2.21; Ta -1.39 -2.56 -1.38; Si -2.00 -1.62 2.12; N 3.20 -0.32 -1.09; Ta 3.28 0.68 0.60; N -0.42 -1.88 2.83; Ta -0.84 -0.30 -3.31; N 0.02 3.49 -0.11; N 2.53 2.38 -0.56; N 2.89 -0.91 1.79"}, "host_atoms_displaced_over_1_Å_at_the_start": {}, "rise_in_the_cell's_pressure_on_insertion_GPa": 0.82, "estimated_change_at_a_relaxed_volume_eV": {"solution_energy": 0.02, "barrier": 0.0}, "at_the_top": {"neighbours": {"N": {"count": 3, "shortest_Å": 2.07, "mean_Å": 2.16}, "Si": {"count": 1, "shortest_Å": 2.64, "mean_Å": 2.64}, "Ta": {"count": 4, "shortest_Å": 2.63, "mean_Å": 2.98}}, "charge_e": 0.96, "volume_Å³": 16.1, "moment_μB": 1.2, "cell's_moment_μB": 1.3, "moment's_size_in_each_method_μB": {"r²SCAN": 1.2, "PBEsol": 0.0, "RPBE": 0.7}, "atoms_near": "N -0.72 1.35 1.40; N 0.13 -1.85 -1.11; N 1.94 -0.60 0.98; Ta 0.82 0.47 2.45; Si 1.11 -0.86 -2.24; N 0.16 0.58 -2.70; Ta 0.60 2.71 0.53; Ta 2.73 1.08 -0.02; N -1.21 -1.65 2.17; N 2.52 0.01 -1.72; N -2.43 -0.43 -1.98; Si -2.34 1.70 1.65; Si -2.76 -1.33 1.50; Si 0.71 -3.32 -0.42; N -3.25 0.30 1.21; Ta -3.19 1.14 -0.98; N 1.93 2.69 -1.23"}, "moving_most_across_the_top": "the guest", "at_the_end": {"neighbours": {"N": {"count": 4, "shortest_Å": 2.04, "mean_Å": 2.09}, "Si": {"count": 1, "shortest_Å": 2.5, "mean_Å": 2.5}, "Ta": {"count": 3, "shortest_Å": 2.69, "mean_Å": 2.98}}, "charge_e": 1.32, "volume_Å³": 15.2, "moment_μB": 0.6, "cell's_moment_μB": 0.8, "moment's_size_in_each_method_μB": {"r²SCAN": 0.6, "PBEsol": 0.0, "RPBE": 0.4}}, "jump_Å": 2.67, "neighbours_left_behind": 10, "other_atoms_that_moved_over_1_Å": ["Si 1.0"], "band": [[0.0, 0.0], [0.1, -0.01], [1.0, 1.14], [1.3, 0.55], [1.6, 1.06], [2.4, 1.02], [2.7, 0.97]], "band's_warnings": ["neb_end_point"], "other_bands'_tops_eV": ["1.28 (unfinished)", "1.64 (unfinished)", "1.70 (unfinished)", "1.59 (unfinished)"], "moved_with_spin": false, "rise_in_the_cell's_pressure_from_start_to_top_GPa": 0.11}, "notes_on_the_results": {"doubts": ["The guest's searched moment is over 1 μB from its moment under the settings in which the atoms were moved."]}}, {"cell": 1, "doubts": ["Some of these results are doubtful; see the notes after them."], "solution_energy_eV": {"r²SCAN": 0.71, "PBEsol": 0.16, "RPBE": 0.67}, "barrier_eV": {"r²SCAN": 2.07, "PBEsol": 2.07, "RPBE": 1.85}, "top_over_the_element_eV": {"r²SCAN": 2.78, "PBEsol": 2.23, "RPBE": 2.52}, "end_over_start_eV": {"r²SCAN": 1.72, "PBEsol": 1.66, "RPBE": 1.52}, "log10_of_the_hop's_rate_per_s": {"100 °C": {"r²SCAN": -15.1, "PBEsol": -15.0, "RPBE": -12.1, "spread": 3.0}, "400 °C": {"r²SCAN": -2.4, "PBEsol": -2.3, "RPBE": -0.7, "spread": 1.7}}, "host_settled_by_eV": {"r²SCAN": 0.67}, "in_r²SCAN": {"start's_distance_from_the_void_Å": 0.9, "at_the_start": {"neighbours": {"N": {"count": 4, "shortest_Å": 2.03, "mean_Å": 2.14}, "Si": {"count": 2, "shortest_Å": 2.51, "mean_Å": 2.66}, "Ta": {"count": 6, "shortest_Å": 2.76, "mean_Å": 2.97}}, "charge_e": 1.0, "volume_Å³": 14.0, "moment_μB": 0.3, "cell's_moment_μB": 0.5, "moment's_size_in_each_method_μB": {"r²SCAN": 0.3, "PBEsol": 0.0, "RPBE": 0.0}, "atoms_near": "N -1.91 0.59 0.37; N 2.00 0.50 0.63; N 0.74 -1.74 1.05; N 0.67 -0.70 -1.97; Si 0.32 1.22 -2.17; Ta 1.16 2.51 0.08; Si 2.05 -0.86 1.73; Ta -1.28 1.63 1.97; Ta -0.59 -1.29 2.60; Ta 2.63 -0.06 -1.38; Ta -1.90 2.19 -1.03; N -2.48 -1.21 -1.42; Ta -0.88 -2.01 -2.28; Si -3.33 -0.27 -0.21; N 1.28 -0.40 3.21; N 0.31 2.84 2.03; N -0.14 3.16 -1.60; N 0.16 -3.31 -1.24"}, "host_atoms_displaced_over_1_Å_at_the_start": {}, "rise_in_the_cell's_pressure_on_insertion_GPa": 1.14, "estimated_change_at_a_relaxed_volume_eV": {"solution_energy": 0.04, "barrier": 0.0}, "at_the_top": {"neighbours": {"N": {"count": 3, "shortest_Å": 1.98, "mean_Å": 2.08}, "Si": {"count": 2, "shortest_Å": 2.48, "mean_Å": 2.69}, "Ta": {"count": 6, "shortest_Å": 2.59, "mean_Å": 3.02}}, "charge_e": 0.82, "volume_Å³": 15.7, "moment_μB": 0.7, "cell's_moment_μB": 0.9, "moment's_size_in_each_method_μB": {"r²SCAN": 0.7, "PBEsol": 0.4, "RPBE": 0.6}, "atoms_near": "N 1.45 -1.32 -0.25; N -1.08 0.35 1.73; N -1.71 -1.37 -0.03; Si 1.92 1.21 -1.00; Ta -0.16 -2.45 -0.84; Ta -1.17 2.36 0.42; Si -2.59 -0.43 1.25; N -1.65 1.72 -1.83; Ta 0.23 1.65 -2.67; Ta 1.92 -1.03 -2.36; Ta 1.76 2.29 1.42; Ta 3.22 -0.46 0.31; N 2.65 0.38 2.15; N 0.35 3.52 -0.12"}, "moving_most_across_the_top": "the guest", "at_the_end": {"neighbours": {"N": {"count": 4, "shortest_Å": 2.08, "mean_Å": 2.2}, "Si": {"count": 2, "shortest_Å": 2.5, "mean_Å": 2.71}, "Ta": {"count": 6, "shortest_Å": 2.57, "mean_Å": 3.0}}, "charge_e": 0.83, "volume_Å³": 14.7, "moment_μB": 0.0}, "jump_Å": 2.04, "neighbours_left_behind": 5, "other_atoms_that_moved_over_1_Å": ["Si 1.1"], "band": [[0.0, 0.0], [0.1, 0.37], [0.2, 0.65], [0.4, 0.74], [1.2, 1.7], [1.7, 2.17], [2.0, 1.71]], "other_bands'_tops_eV": ["2.39", "2.39", "2.39", "2.62 (unfinished)", "2.62 (unfinished)", "2.70 (unfinished)"], "moved_with_spin": false, "rise_in_the_cell's_pressure_from_start_to_top_GPa": 0.43}, "notes_on_the_results": {"doubts": ["The single points' electronic states put r²SCAN's barrier about 0.1 eV lower than those in which the atoms were moved.", "The host settled by 0.7 eV around this guest, so its cell is no longer quite the one that other guests met."]}}, {"cell": 2, "doubts": ["Some of these results are doubtful; see the notes after them."], "solution_energy_eV": {"PBEsol": -1.06, "RPBE": -0.62}, "barrier_eV": {"r²SCAN": 2.05, "PBEsol": 2.09, "RPBE": 2.12}, "top_over_the_element_eV": {"PBEsol": 1.03, "RPBE": 1.5}, "end_over_start_eV": {"r²SCAN": 1.71, "PBEsol": 1.85, "RPBE": 1.91}, "log10_of_the_hop's_rate_per_s": {"100 °C": {"r²SCAN": -14.7, "PBEsol": -15.3, "RPBE": -15.8, "spread": 1.1}, "400 °C": {"r²SCAN": -2.2, "PBEsol": -2.5, "RPBE": -2.7, "spread": 0.5}}, "host_settled_by_eV": {"r²SCAN": 1.22}, "in_r²SCAN": {"start's_distance_from_the_void_Å": 3.7, "at_the_start": {"neighbours": {"N": {"count": 2, "shortest_Å": 2.15, "mean_Å": 2.16}, "Si": {"count": 4, "shortest_Å": 2.37, "mean_Å": 2.46}, "Ta": {"count": 6, "shortest_Å": 2.74, "mean_Å": 3.18}}, "charge_e": 0.44, "volume_Å³": 15.1, "moment_μB": 0.0, "cell's_moment_μB": 0.5}, "host_atoms_displaced_over_1_Å_at_the_start": {"N": 2, "Si": 1}, "rise_in_the_cell's_pressure_on_insertion_GPa": 1.09, "estimated_change_at_a_relaxed_volume_eV": {"solution_energy": -0.07, "barrier": 0.06}, "at_the_top": {"neighbours": {"N": {"count": 3, "shortest_Å": 2.02, "mean_Å": 2.17}, "Si": {"count": 1, "shortest_Å": 2.42, "mean_Å": 2.42}, "Ta": {"count": 5, "shortest_Å": 2.49, "mean_Å": 2.93}}, "charge_e": 0.63, "volume_Å³": 15.8, "moment_μB": 0.0}, "moving_most_across_the_top": "N, 6.1 Å from the guest", "at_the_end": {"neighbours": {"N": {"count": 3, "shortest_Å": 2.04, "mean_Å": 2.19}, "Si": {"count": 1, "shortest_Å": 2.43, "mean_Å": 2.43}, "Ta": {"count": 5, "shortest_Å": 2.47, "mean_Å": 2.94}}, "charge_e": 0.67, "volume_Å³": 15.6, "moment_μB": 0.0}, "jump_Å": 2.18, "neighbours_left_behind": 6, "other_atoms_that_moved_over_1_Å": ["Ta 1.7"], "band": [[0.0, 0.0], [0.4, 0.47], [1.2, 1.31], [1.5, 1.55], [1.9, 1.75], [2.1, 2.05], [2.2, 1.8]], "other_bands'_tops_eV": ["2.61", "2.63", "2.65", "2.59 (unfinished)", "3.64 (unfinished)"], "moved_with_spin": false, "rise_in_the_cell's_pressure_from_start_to_top_GPa": -0.94}, "notes_on_the_results": {"doubts": ["The host settled by 1.2 eV around this guest, so its cell is no longer quite the one that other guests met."]}}, {"cell": 2, "solution_energy_eV": {"r²SCAN": 1.15, "PBEsol": 0.67, "RPBE": 1.26}, "barrier_eV": {"r²SCAN": 1.95, "PBEsol": 1.61, "RPBE": 1.56}, "top_over_the_element_eV": {"r²SCAN": 3.1, "PBEsol": 2.28, "RPBE": 2.82}, "end_over_start_eV": {"r²SCAN": -0.14, "PBEsol": -0.01, "RPBE": -0.36}, "log10_of_the_hop's_rate_per_s": {"100 °C": {"r²SCAN": -13.5, "PBEsol": -8.9, "RPBE": -8.2, "spread": 5.3}, "400 °C": {"r²SCAN": -1.5, "PBEsol": 1.1, "RPBE": 1.5, "spread": 3.0}}, "in_r²SCAN": {"start's_distance_from_the_void_Å": 0.4, "at_the_start": {"neighbours": {"N": {"count": 6, "shortest_Å": 2.19, "mean_Å": 2.29}, "Si": {"count": 1, "shortest_Å": 2.94, "mean_Å": 2.94}, "Ta": {"count": 7, "shortest_Å": 2.6, "mean_Å": 3.03}}, "charge_e": 1.1, "volume_Å³": 13.4, "moment_μB": 0.0, "atoms_near": "N 1.11 -1.72 0.79; N 0.07 0.29 2.22; N -1.17 -1.79 -0.77; N 1.23 1.83 0.56; N 0.78 -0.78 -2.08; N -1.32 1.83 -0.76; Ta 2.07 0.22 1.55; Si -0.82 -1.29 -2.51; Ta 0.67 2.53 -1.34; Ta 2.05 -1.87 -0.98; Ta -2.85 -0.97 -0.12; Ta -0.62 -2.96 0.80; Ta -1.94 0.01 2.57; N -2.25 -0.19 -2.33; N -1.97 -1.91 1.85; Si 3.07 0.47 -1.18; Ta -0.04 2.55 2.18; Si -1.81 1.47 -2.41; Si -2.62 2.11 0.35; N -0.24 1.64 -3.05; N -2.05 2.04 1.97"}, "host_atoms_displaced_over_1_Å_at_the_start": {}, "rise_in_the_cell's_pressure_on_insertion_GPa": 0.76, "estimated_change_at_a_relaxed_volume_eV": {"solution_energy": -0.02, "barrier": -0.05}, "at_the_top": {"neighbours": {"N": {"count": 4, "shortest_Å": 2.04, "mean_Å": 2.18}, "Si": {"count": 1, "shortest_Å": 2.36, "mean_Å": 2.36}, "Ta": {"count": 4, "shortest_Å": 2.58, "mean_Å": 2.78}}, "charge_e": 0.8, "volume_Å³": 14.5, "moment_μB": 0.6, "cell's_moment_μB": 0.9, "moment's_size_in_each_method_μB": {"r²SCAN": 0.6, "PBEsol": 0.0, "RPBE": 0.3}, "atoms_near": "N -0.35 -1.28 -1.55; N 1.06 1.27 -1.46; N -0.03 -1.71 1.42; N 0.24 1.85 1.30; Si 2.36 -0.07 -0.02; Ta 0.95 0.25 2.38; Ta -0.43 2.56 -0.60; Ta 0.80 -2.57 -0.36; N -1.35 1.48 -2.25; Si -2.06 -1.44 -1.82; Ta -0.15 0.31 -3.16; N -2.51 2.08 -0.09; N -0.95 0.30 3.11; N -2.53 -2.10 -0.22; N 2.84 -0.62 1.99; N 3.24 1.42 0.38"}, "moving_most_across_the_top": "Si, 2.4 Å from the guest", "at_the_end": {"neighbours": {"N": {"count": 4, "shortest_Å": 2.04, "mean_Å": 2.21}, "Si": {"count": 1, "shortest_Å": 2.4, "mean_Å": 2.4}, "Ta": {"count": 7, "shortest_Å": 2.67, "mean_Å": 3.01}}, "charge_e": 0.79, "volume_Å³": 14.5, "moment_μB": 0.0}, "jump_Å": 2.3, "neighbours_left_behind": 9, "other_atoms_that_moved_over_1_Å": ["Si 1.0"], "band": [[0.0, 0.0], [0.1, 0.23], [0.6, 1.13], [1.1, 1.76], [1.3, 2.1], [1.8, 1.66], [2.1, 1.6], [2.2, 1.21], [2.2, 0.4], [2.2, 0.05], [2.3, -0.13]], "other_bands'_tops_eV": ["3.58 (unfinished)", "3.91 (unfinished)", "4.11 (unfinished)"], "moved_with_spin": false, "rise_in_the_cell's_pressure_from_start_to_top_GPa": 0.81}}, {"cell": 3, "solution_energy_eV": {"r²SCAN": 0.65, "PBEsol": 0.13, "RPBE": 0.65}, "barrier_eV": {"r²SCAN": 1.16, "PBEsol": 1.08, "RPBE": 1.14}, "top_over_the_element_eV": {"r²SCAN": 1.8, "PBEsol": 1.21, "RPBE": 1.79}, "end_over_start_eV": {"r²SCAN": 0.53, "PBEsol": 0.51, "RPBE": 0.47}, "log10_of_the_hop's_rate_per_s": {"100 °C": {"r²SCAN": -2.7, "PBEsol": -1.7, "RPBE": -2.5, "spread": 1.0}, "400 °C": {"r²SCAN": 4.5, "PBEsol": 5.1, "RPBE": 4.6, "spread": 0.6}}, "in_r²SCAN": {"start's_distance_from_the_void_Å": 1.6, "at_the_start": {"neighbours": {"N": {"count": 4, "shortest_Å": 2.07, "mean_Å": 2.19}, "Si": {"count": 1, "shortest_Å": 2.65, "mean_Å": 2.65}, "Ta": {"count": 7, "shortest_Å": 2.64, "mean_Å": 2.86}}, "charge_e": 0.72, "volume_Å³": 15.0, "moment_μB": 0.0, "cell's_moment_μB": 0.5}, "host_atoms_displaced_over_1_Å_at_the_start": {}, "rise_in_the_cell's_pressure_on_insertion_GPa": 1.07, "estimated_change_at_a_relaxed_volume_eV": {"solution_energy": -0.03, "barrier": 0.03}, "at_the_top": {"neighbours": {"N": {"count": 3, "shortest_Å": 1.97, "mean_Å": 2.09}, "Si": {"count": 1, "shortest_Å": 2.77, "mean_Å": 2.77}, "Ta": {"count": 8, "shortest_Å": 2.62, "mean_Å": 3.27}}, "charge_e": 0.88, "volume_Å³": 16.2, "moment_μB": 0.5, "cell's_moment_μB": 0.3, "moment's_size_in_each_method_μB": {"r²SCAN": 0.5, "PBEsol": 0.0, "RPBE": 0.0}}, "moving_most_across_the_top": "the guest", "at_the_end": {"neighbours": {"N": {"count": 2, "shortest_Å": 1.96, "mean_Å": 2.0}, "Si": {"count": 2, "shortest_Å": 2.44, "mean_Å": 2.5}, "Ta": {"count": 6, "shortest_Å": 2.64, "mean_Å": 3.2}}, "charge_e": 0.65, "volume_Å³": 16.7, "moment_μB": 0.0}, "jump_Å": 1.9, "neighbours_left_behind": 7, "other_atoms_that_moved_over_1_Å": [], "band": [[0.0, 0.0], [0.1, 0.06], [0.4, 0.4], [1.2, 1.24], [1.8, 0.83], [1.9, 0.44], [1.9, 0.66], [1.9, 0.55]], "band's_warnings": ["neb_end_point"], "other_bands'_tops_eV": ["1.30", "1.41 (unfinished)", "1.41 (unfinished)", "1.63 (unfinished)", "2.86 (unfinished)", "3.25 (unfinished)"], "moved_with_spin": false, "rise_in_the_cell's_pressure_from_start_to_top_GPa": -0.85}}, {"cell": 3, "solution_energy_eV": {"PBEsol": 0.69, "RPBE": 1.04}, "barrier_eV": {"PBEsol": 0.83, "RPBE": 0.84}, "top_over_the_element_eV": {"PBEsol": 1.53, "RPBE": 1.88}, "end_over_start_eV": {"PBEsol": 0.2, "RPBE": 0.23}, "log10_of_the_hop's_rate_per_s": {"100 °C": {"r²SCAN": 0.9, "PBEsol": 1.6, "RPBE": 1.6, "spread": 0.7}, "400 °C": {"r²SCAN": 6.5, "PBEsol": 6.9, "RPBE": 6.9, "spread": 0.4}}, "in_r²SCAN": {"start's_distance_from_the_void_Å": 1.5, "at_the_start": {"neighbours": {"N": {"count": 4, "shortest_Å": 2.11, "mean_Å": 2.26}, "Si": {"count": 2, "shortest_Å": 2.37, "mean_Å": 2.59}, "Ta": {"count": 6, "shortest_Å": 2.68, "mean_Å": 3.09}}, "charge_e": 0.63, "volume_Å³": 15.8, "moment_μB": 0.2, "cell's_moment_μB": 0.2}, "host_atoms_displaced_over_1_Å_at_the_start": {}, "rise_in_the_cell's_pressure_on_insertion_GPa": 1.27, "estimated_change_at_a_relaxed_volume_eV": {"solution_energy": -0.05, "barrier": -0.06}, "at_the_top": {"neighbours": {"N": {"count": 4, "shortest_Å": 1.85, "mean_Å": 2.07}, "Si": {"count": 3, "shortest_Å": 2.67, "mean_Å": 2.71}, "Ta": {"count": 5, "shortest_Å": 2.48, "mean_Å": 3.15}}, "charge_e": 1.32, "volume_Å³": 13.3, "moment_μB": 0.0, "atoms_near": "N 0.24 0.65 -1.71; N 1.14 0.19 1.68; N -1.52 -1.24 0.80; N -1.27 1.39 1.27; Ta 2.17 -1.14 0.35; Si -0.21 0.82 2.53; Si -1.52 -2.10 -0.78; Si -2.49 0.18 1.13; Ta -1.81 0.14 -2.31; Si 0.44 -3.14 -0.01; N 2.77 -0.92 -1.55; Ta 1.33 -0.46 -3.00; N -1.98 2.18 -1.65; N -3.41 0.18 -0.34; Ta -0.81 -2.54 2.25; Ta 0.12 2.58 -2.37; N -1.02 -0.51 3.35"}, "moving_most_across_the_top": "the guest", "at_the_end": {"neighbours": {"N": {"count": 4, "shortest_Å": 1.91, "mean_Å": 2.13}, "Si": {"count": 4, "shortest_Å": 2.45, "mean_Å": 2.66}, "Ta": {"count": 4, "shortest_Å": 2.49, "mean_Å": 2.92}}, "charge_e": 1.12, "volume_Å³": 12.8, "moment_μB": 0.0, "cell's_moment_μB": 0.3}, "jump_Å": 2.59, "neighbours_left_behind": 6, "other_atoms_that_moved_over_1_Å": [], "band": [[0.0, 0.0], [0.0, 0.02], [0.2, 0.0], [0.5, 0.5], [0.8, 0.73], [1.2, 0.3], [1.3, 0.21], [1.3, 0.84], [1.8, 0.83], [2.2, 0.93], [2.6, 0.27]], "band's_warnings": ["neb_end_point"], "other_bands'_tops_eV": ["0.93", "1.33 (unfinished)", "2.56 (unfinished)", "3.50 (unfinished)"], "moved_with_spin": false, "rise_in_the_cell's_pressure_from_start_to_top_GPa": 0.71}}], "run_times": ["a search for paths on the learned potential PET-MAD-S 1.6 (113 atoms): 4,851 s on 16 vCPUs (AMD EPYC).", "r²SCAN relaxations and elastic bands in our DFT code, for a guest in a void, 18 runs (113 atoms): 61 to 226 s each on one H200.", "searches for saddles and their ends with the learned potential PET-MAD, and not DFT, 9 runs (113 atoms): 3,008 to 7,130 s each on 16 vCPUs (AMD EPYC, Intel Xeon).", "searches for lower electronic states, and single points in r²SCAN, PBEsol and RPBE, in our DFT code, 11 runs (112 to 113 atoms): 39 to 163 s each on one H200.", "a search for paths on the learned potential PET-MAD-S 1.6, 3 runs (113 atoms): 1,026 to 5,325 s each on 4 vCPUs (AMD EPYC, Intel Xeon).", "r²SCAN relaxation of an element's crystal in our DFT code (1 atoms): 9 s on 8 vCPUs (AMD EPYC).", "PBEsol relaxation of an element's crystal in our DFT code (1 atoms): 7 s on 8 vCPUs (AMD EPYC).", "RPBE relaxation of an element's crystal in our DFT code (1 atoms): 6 s on 8 vCPUs (AMD EPYC).", "searches for lower electronic states, and single points in r²SCAN, PBEsol and RPBE, in our DFT code (112 atoms): 43 s on one H100."]}